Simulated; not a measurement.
{"formula": "RbAg2SbS4", "space_group": "P3_221", "property": "the band gap in LAK, TASK, mTASK or HLE17, semilocal stand-ins for a hybrid", "method": {"name": "a meta-GGA made for gaps, starting from the crystal as relaxed in r²SCAN+rVV10", "program": "VASP 6.6.1", "settings": {"functional": "TASK"}, "run_in": "TASK", "in_general": "Each meta-GGA is self-consistent on the ground state's structure and magnetic order, without spin–orbit coupling. Against measured gaps, our mean signed errors for s–p semiconductors and for insulators over 4.5 eV were: TASK +0.1 and −0.5 eV, mTASK +0.4 and +0.5, LAK −0.2 and −2.4, HLE17 −0.3 and −1.7, and r²SCAN −0.6 and −2.5. All were low for oxides with empty d shells, and TASK averaged −0.7 in oxides and fluorides. VASP gives the levels, and our own scripts find the band edges. Any check in GPAW calls Libxc through a wrapper of our own for LAK and HLE17, and makes some of its PAW files afresh."}, "values": {"band_gap_in_TASK_in_eV": 1.57, "excess_of_the_least_direct_gap_over_the_band_gap_in_TASK_in_eV": 0.12}, "structure": {"cell": {"a": 6.617, "c": 16.616}, "sites": [["Rb", "3a", 0.4462, 0, "2/3"], ["Ag", "6c", 0.0952, 0.3912, 0.5719], ["Sb", "3b", 0.2795, 0, "1/6"], ["S", "6c", 0.0189, 0.4969, 0.948], ["S", "6c", 0.0948, 0.7605, 0.5071]], "relaxed_in": "r²SCAN+rVV10", "starting_structure": "a measured one from the Crystallography Open Database"}, "notes_on_the_results": {"notes": ["Band gap in TASK, by VASP, on the structure that r²SCAN+rVV10 gave: 1.57 eV, indirect, from A to Γ. At their nearest, the two edges' k-points lie 0.19 Å⁻¹ apart. The least direct gap is 1.70 eV, at a point near k = (0, 0, 0.2). Here k is in the reciprocal axes of the conventional cell.", "Band gap in r²SCAN+rVV10 itself, by our DFT code in the ground state: 1.03 eV, indirect, from A to Γ."]}, "run_times": {"this_calculation": ["VASP, TASK ground state and band-edge search (24 atoms, 36 k-points): 16 min on 16 vCPUs (AMD EPYC)."]}}